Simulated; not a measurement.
{"formula": "GdScO3", "space_group": "Imma", "property": "phonon spectrum", "method": {"name": "harmonic phonons by finite displacements in r²SCAN", "program": "Our DFT code for the forces and phonopy 4.13 for the interpolation, with our own scripts for the force constants and sums", "known_error": "In our tests of r²SCAN, 11 of 136 crystals with a measured structure had an imaginary mode, and in 7 crystals whose lowest mode was at 20i to 73i cm⁻¹, VASP's lay within 9 cm⁻¹ of it."}, "notes": ["The force constants are from frozen waves at 5 distinct wavevectors, on a superlattice that is at least 11 Å across.", "The LO–TO splitting is from Born charges and ε∞ found by perturbation theory in our DFT code with PBEsol, on the crystal as relaxed in PBEsol, so the longitudinal modes and the highest frequency are less sure than the rest.", "The zone's boundary is listed only where a wave doubles the cell.", "The dispersion's lines are in the reciprocal axes of the conventional cell, and run from Γ up to the wave that doubles the primitive cell. A point with * is interpolated, which is least sure for the lowest branches, and can make a real mode imaginary. At ζ = 0 the longitudinal modes have their shift for that direction.", "A negative frequency is an imaginary one.", "Wavevectors q are in the reciprocal axes of the conventional cell. After ≡ comes the shortest equivalent one.", "The remaining notes are on the crystal's structure and ground state.", "The gap in r²SCAN is typically 20 to 30% too narrow, by our tests.", "r²SCAN can choose the wrong magnetic order, or give one to a crystal that really has none."], "caution": "Some of these results are doubtful; see the notes after them.", "structure": {"cell": {"a": 5.622, "b": 8.094, "c": 5.574}, "sites": [["Gd", "4e", 0, 0.25, 0.4702], ["Sc", "4a", 0, 0, 0], ["O", "4e", 0, 0.25, 0.8724], ["O", "8g", 0.25, 0.0737, 0.25]], "relaxed_in": "r²SCAN", "starting_structure": "a calculated one from the Open Quantum Materials Database"}, "values": {"has_imaginary_modes": true, "most_imaginary_frequency_cm-1": -123, "most_imaginary_at": "q = (0, 0, 1) ≡ (0, 1, 0)", "highest_frequency_cm-1": 713, "optical_frequencies_at_gamma_cm-1": [-74, 92, 137, 163, 182, 197, 224, 233, 245, 262, 298, 307, 309, 352, 376, 403, 411, 413, 417, 436, 446, 452, 466, 520, 536, 574, 701], "frequencies_at_zone_boundary_cm-1": {"q = (0, 0, 1) ≡ (0, 1, 0)": [-123, 67, 77, 115, 123, 127, 166, 172, 194, 207, 223, 247, 277, 312, 312, 317, 348, 373, 380, 386, 397, 421, 443, 516, 529, 541, 557, 558, 570, 713], "q = (0, 1/2, 1/2)": [-58, 12, 91, 105, 105, 114, 155, 180, 217, 242, 252, 256, 280, 291, 319, 321, 341, 362, 369, 376, 393, 414, 430, 470, 527, 531, 531, 557, 690, 695], "q = (1/2, 1/2, 0)": [57, 57, 82, 82, 128, 128, 178, 178, 244, 244, 260, 260, 309, 309, 339, 339, 349, 349, 361, 361, 429, 429, 451, 451, 492, 492, 550, 550, 684, 684], "q = (1/2, 0, 1/2)": [68, 68, 85, 103, 112, 146, 151, 177, 213, 227, 257, 260, 295, 308, 313, 323, 331, 344, 364, 382, 401, 429, 447, 458, 513, 523, 529, 582, 664, 674]}, "dispersion_cm-1": {"(ζ, 0, 0)": {"ζ = 0": [0, 0, 0, 85, 92, 137, 163, 182, 197, 224, 240, 245, 262, 297, 307, 352, 376, 403, 411, 413, 416, 417, 436, 446, 452, 466, 536, 574, 671, 701], "ζ = 1/2*": [45, 80, 86, 104, 110, 144, 178, 186, 200, 237, 271, 277, 300, 307, 316, 323, 352, 355, 370, 382, 423, 427, 434, 463, 490, 509, 546, 558, 668, 696], "ζ = 1": [-123, 67, 77, 115, 123, 127, 166, 172, 194, 207, 223, 247, 277, 312, 312, 317, 348, 373, 380, 386, 397, 421, 443, 516, 529, 541, 557, 558, 570, 713]}, "(0, ζ, 0)": {"ζ = 0": [-74, 0, 0, 0, 92, 137, 163, 182, 197, 224, 233, 262, 297, 307, 309, 352, 372, 376, 411, 413, 417, 430, 446, 452, 466, 520, 536, 574, 603, 701], "ζ = 1/2*": [-108, 63, 81, 95, 102, 122, 143, 194, 209, 223, 229, 236, 258, 308, 335, 342, 363, 370, 376, 384, 417, 417, 448, 503, 503, 516, 540, 564, 600, 710], "ζ = 1": [-123, 67, 77, 115, 123, 127, 166, 172, 194, 207, 223, 247, 277, 312, 312, 317, 348, 373, 380, 386, 397, 421, 443, 516, 529, 541, 557, 558, 570, 713]}, "(0, 0, ζ)": {"ζ = 0": [-74, 0, 0, 0, 92, 137, 163, 182, 197, 233, 237, 245, 262, 297, 309, 310, 376, 403, 411, 413, 417, 436, 446, 447, 466, 520, 528, 536, 689, 701], "ζ = 1/2*": [-59, -8, 87, 95, 105, 136, 147, 191, 206, 207, 251, 266, 278, 314, 318, 323, 330, 353, 364, 386, 398, 415, 427, 477, 524, 529, 530, 568, 680, 704], "ζ = 1": [-123, 67, 77, 115, 123, 127, 166, 172, 194, 207, 223, 247, 277, 312, 312, 317, 348, 373, 380, 386, 397, 421, 443, 516, 529, 541, 557, 558, 570, 713]}}, "density_of_states": {"bin_width_cm-1": 40, "percent_of_modes": [1, 5, 9, 5, 4, 7, 8, 7, 10, 9, 8, 4, 5, 8, 2, 0, 3, 4], "percent_imaginary": 1.6}, "mean_frequency_cm-1": null, "zero_point_energy_meV_per_atom": null, "vibrational_entropy_J_per_K_mol_atoms": null, "isochoric_heat_capacity_J_per_K_mol_atoms": null}, "measured": ["Measured on GdScO3 (Pnma): highest zone-centre phonon 669 cm⁻¹ (single crystal, polarized Raman scattering at room temperature)."], "ground_state": {"method": "r²SCAN", "program": "our DFT code", "energy_above_hull_meV_per_atom": 54, "magnetic_order": "antiferromagnetic"}, "notes_on_the_results": {"notes": ["There are imaginary modes at 3 of the 5 wavevectors that were calculated. The lowest calculated mode is 123i cm⁻¹ at the zone-boundary point q = (0, 0, 1) ≡ (0, 1, 0). It has 53% of its kinetic energy on O and 47% on Gd, and moves the atoms mostly along a. O moves furthest. So the crystal would distort at 0 K, unless zero-point motion prevents it. Heat can make such a structure stable, which harmonic phonons can't show.", "The optical frequencies at Γ are without the shift of the longitudinal modes, which takes none above the highest.", "The sums over the modes don't count as values, since they need every mode to be real. With every imaginary mode, which is 1.6% of all, taken as a real one of the same size, the sums over the zone give a mean frequency of 325 cm⁻¹, a zero-point energy of 60.4 meV per atom, and at 298 K an entropy of 21.5 and a heat capacity of 19.9 J/(K·mol of atoms).", "The forces are those of its calculated antiferromagnetic order at 0 K.", "The remaining notes are on the crystal's structure and ground state.", "The crystal lies 54 meV per atom above another structure of this formula, a measured one (COD 1539552) in space group Pnma."]}, "run_times": {"this_property": ["Our DFT code, r²SCAN single point, 13 runs (10 atoms, 4×4×4 k-mesh, spin-polarised): 17 to 27 s each on 4 vCPUs (AMD EPYC), summing to 5.0 min.", "Our DFT code, r²SCAN single point, 33 runs (20 atoms, 32 k-points, spin-polarised): 14 to 20 s each on 16 vCPUs, summing to 8.9 min.", "Our DFT code, PBEsol single point, 2 runs (10 atoms, spin-polarised): 11 s (72 k-points) and 13 s (300 k-points) on 4 vCPUs (AMD EPYC).", "Our DFT code, PBEsol relaxation (10 atoms, 72 k-points, spin-polarised, 6 steps): 10 s on 4 vCPUs (AMD EPYC).", "Our DFT code, PBEsol single point with band energies, 3 runs (10 atoms, 300 k-points, spin-polarised): from 14 s (bands at 19 k-points) to 20 s (bands at 96 k-points) on 4 vCPUs (AMD EPYC), summing to 49 s.", "Our DFT code, PBEsol DFPT permittivity and Born charges with their ground state (10 atoms, 72 k-points, further k-points of its own for the field's response, spin-polarised): 20 s on 16 vCPUs (AMD EPYC).", "phonopy, phonon spectrum and thermal properties from given force constants (10 atoms): 6 s on 4 vCPUs (AMD EPYC).", "phonopy, phonon density of states from given force constants (10 atoms): 3 s on 4 vCPUs (AMD EPYC).", "phonopy, phonon dispersion from given force constants (10 atoms): 2 s on 4 vCPUs (AMD EPYC).", "Together these used 2.9 vCPU-hours."]}}